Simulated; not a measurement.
{"formula": "CsK2MnCl5", "space_group": "I4/mcm", "property": "Bader charges", "method": {"name": "r²SCAN+U+rVV10 (U = 1.7 eV on Mn), with Bader's analysis of the density", "program": "our DFT code", "known_error": "In our tests on over 100 crystals, our DFT code's and VASP's mean charges of an element differed by 0.01 e in the median, and by about 0.3 e at most, in perchlorates, where our DFT code's match a calculation with all the electrons."}, "notes": ["Sites are numbered by element in the order of the structure's list, and are given only where an element's atoms differ by 0.05 e or more.", "A Bader charge is not an oxidation state: in a salt it's usually smaller, and in an alloy it also counts how the atoms share the space.", "Our own script averages the atoms' charges, and gives any maximum of the density on a bond between two like atoms of a non-metal or metalloid to those atoms.", "The remaining notes are on the crystal's structure and ground state.", "In our tests on five chlorides and bromides, the gap in r²SCAN with a U was up to 1.5 eV too narrow.", "r²SCAN+U+rVV10 can choose the wrong magnetic order, or give one to a crystal that really has none."], "structure": {"cell": {"a": 8.549, "c": 14.299}, "sites": [["Cs", "4a", 0, 0, 0.25], ["K", "8h", 0.1618, 0.6618, 0], ["Mn", "4b", 0, 0.5, 0.25], ["Cl", "4c", 0, 0, 0], ["Cl", "16l", 0.1483, 0.6483, 0.3564]], "relaxed_in": "r²SCAN+U+rVV10 (U = 1.7 eV on Mn)", "starting_structure": "a calculated one from the Alexandria database"}, "values": {"mean_charges_e": {"Cs": 0.86, "K": 0.86, "Mn": 1.38, "Cl": -0.79}, "charges_of_unlike_sites_e": {"Cl1": -0.85, "Cl2": -0.78}, "mean_basin_volumes_Å3": {"Cs": 36.1, "K": 20.8, "Mn": 13.8, "Cl": 33.9}}, "ground_state": {"method": "r²SCAN+U+rVV10", "program": "our DFT code", "energy_above_hull_meV_per_atom": 26, "magnetic_order": "antiferromagnetic"}, "run_times": {"this_property": ["Our DFT code, r²SCAN+U+rVV10 single point with Bader charges (18 atoms, 75 k-points, spin-polarised): 57 s on 16 vCPUs (Intel Xeon)."]}}